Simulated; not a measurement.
{"formula": "SrPdAgSi2", "space_group": "I-4m2", "property": "orbital make-up of the electronic states", "method": {"name": "r²SCAN, with Löwdin's projections of the states", "program": "our DFT code", "known_error": "In our tests on 61 crystals, our DFT code and VASP agreed within 0.05 eV on a centre and 1 point on a share nine times in ten, but another choice of orbitals often changes a share by 10 to 60% of itself, and typically moves a centre by 0.1 eV, or by 0.3 for an early metal's d and 0.7 for a metal's p."}, "notes": ["Our DFT code projects the states on free atoms' orbitals, made orthogonal by Löwdin's method, and our own script averages over energy, so counts and shares are approximate.", "A shell's centre is the mean energy of the middle 80% of its filled states, over all its element's atoms, and its marks are the means around their 10% and 90% points. Its count includes its share of the bonds, so a formally empty shell has one too.", "Energies are from the Fermi level, and states are counted down to −12 eV, or −17 for Si 3p. A shell may have gaps between its marks, so its centre is a mean and needn't be a level. Weight in a distant band can pull a mark far out, and the centre too.", "Densities of states are of both spins, and are converged to about 5%, except beside narrow peaks and in dips. Those at the Fermi level are averaged over about 0.1 eV, so beside a steep edge they take in its tail.", "The rest of the states lies in shells that aren't named, such as most elements' outer s, or in no orbital, as between the atoms. Most metals' empty p shells aren't projected on, so their neighbours' counts and shares take in part of that weight.", "The empty d shell of Sr is projected on for the shares, and not for the counts.", "The d shell of Sr is wide enough to take in part of the neighbours' states, so its weight at the Fermi level can be too high."], "values": {"filled_shells": {"Pd 4d": {"electrons_per_atom": 9.4, "centre_eV": -3.3, "lower_mark_eV": -4.7, "upper_mark_eV": -1.6}, "Ag 4d": {"electrons_per_atom": 9.7, "centre_eV": -5.54, "lower_mark_eV": -6.4, "upper_mark_eV": -4.0}, "Si 3p": {"electrons_per_atom": 3.3, "centre_eV": -2.94, "lower_mark_eV": -6.3, "upper_mark_eV": -0.5}}, "states_at_the_fermi_level_per_eV_per_atom": 0.4, "mean_states_per_eV_per_atom_in_ranges_from_the_fermi_level": {"−1.5 to 0 eV": 0.56, "−0.3 to 0 eV": 0.44, "0 to 0.3 eV": 0.35, "0 to 1.5 eV": 0.29}, "shares_at_the_fermi_level_percent": {"Si 3p": 45, "Sr 4d": 20, "Pd 4d": 16, "Ag 4d": 5, "the rest": 14}, "states_at_the_fermi_level_per_eV_per_atom_of_its_element": {"Sr 4d": 0.4, "Pd 4d": 0.32, "Ag 4d": 0.092, "Si 3p": 0.45}}, "structure": {"cell": {"a": 4.366, "c": 10.071}, "sites": [["Sr", "2a", 0, 0, 0], ["Pd", "2c", 0, 0.5, 0.25], ["Ag", "2d", 0, 0.5, 0.75], ["Si", "4e", 0, 0, 0.3816]], "relaxed_in": "r²SCAN", "starting_structure": "a calculated one from the Open Quantum Materials Database"}, "ground_state": {"method": "r²SCAN", "program": "our DFT code", "energy_above_hull_meV_per_atom": 33, "magnetic_order": "none"}, "notes_on_the_results": {"notes": ["Within 1.5 eV of the Fermi level the density of states, per eV and atom and averaged over about 0.1 eV, is highest (0.76) at the lower end of that range. Within 1.5 eV of the Fermi level it is lowest (0.20) at the upper end of that range."]}, "run_times": {"this_property": ["Our DFT code, r²SCAN single point with density of states, 2 runs (5 atoms, 9×9×9 k-mesh, 16×16×16 k-mesh for the density of states): 30 to 45 s each on 4 vCPUs (AMD EPYC).", "Of these, the runs added for the analysis of the shells (methods run: r²SCAN) used 2.0 vCPU-minutes.", "Of these, the runs added for the analysis of the Fermi level (methods run: r²SCAN) used 3.0 vCPU-minutes.", "A calculation may also rest on runs that weren't added for it."]}}